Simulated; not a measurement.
{"formula": "Y4SbSe3", "space_group": "Cmmm", "property": "orbital make-up of the electronic states", "method": {"name": "r²SCAN+rVV10, with Löwdin's projections of the states", "program": "our DFT code", "known_error": "In our tests on 61 crystals, our DFT code and VASP agreed within 0.05 eV on a centre and 1 point on a share nine times in ten, but another choice of orbitals often changes a share by 10 to 60% of itself, and typically moves a centre by 0.1 eV, or by 0.3 for an early metal's d and 0.7 for a metal's p."}, "notes": ["Our DFT code projects the states on free atoms' orbitals, made orthogonal by Löwdin's method, and our own script averages over energy, so counts and shares are approximate.", "A shell's centre is the mean energy of the middle 80% of its filled states, over all its element's atoms, and its marks are the means around their 10% and 90% points. Its count includes its share of the bonds, so a formally empty shell has one too.", "Energies are from the Fermi level, and states are counted down to −17 eV. A shell may have gaps between its marks, so its centre is a mean and needn't be a level. Weight in a distant band can pull a mark far out, and the centre too.", "Densities of states are of both spins, and are converged to about 5%, except beside narrow peaks and in dips. Those at the Fermi level are averaged over about 0.1 eV, so beside a steep edge they take in its tail.", "The rest of the states lies in shells that aren't named, such as most elements' outer s, or in no orbital, as between the atoms. Most metals' empty p shells aren't projected on, so their neighbours' counts and shares take in part of that weight.", "The d shell of Y is wide enough to take in part of the neighbours' states, so its weight in the filled states and at the Fermi level can be too high.", "These states are calculated without spin–orbit coupling, which would split Sb 5p and Se 4p."], "values": {"filled_shells": {"Y 4d": {"electrons_per_atom": 2.2, "centre_eV": null, "lower_mark_eV": null, "upper_mark_eV": -0.4}, "Sb 5s": {"electrons_per_atom": 1.5, "centre_eV": -10.17, "lower_mark_eV": -10.4, "upper_mark_eV": -9.1}, "Sb 5p": {"electrons_per_atom": 3.9, "centre_eV": -3.12, "lower_mark_eV": -4.8, "upper_mark_eV": -2.2}, "Se 4p": {"electrons_per_atom": 4.6, "centre_eV": -5.21, "lower_mark_eV": -6.2, "upper_mark_eV": -4.1}}, "states_at_the_fermi_level_per_eV_per_atom": 0.42, "mean_states_per_eV_per_atom_in_ranges_from_the_fermi_level": {"−1.5 to 0 eV": 0.24, "−0.3 to 0 eV": 0.34, "0 to 0.3 eV": 0.45, "0 to 1.5 eV": 0.66}, "shares_at_the_fermi_level_percent": {"Y 4d": 83, "Se 4p": 5, "Sb 5p": 4, "the rest": 8}, "states_at_the_fermi_level_per_eV_per_atom_of_its_element": {"Y 4d": 0.7, "Sb 5s": 0.003, "Sb 5p": 0.13, "Se 4p": 0.061}}, "structure": {"cell": {"a": 8.295, "b": 11.709, "c": 4.135}, "sites": [["Y", "4g", 0.2376, 0, 0], ["Y", "4j", 0, 0.2436, 0.5], ["Sb", "2c", 0.5, 0, 0.5], ["Se", "2d", 0, 0, 0.5], ["Se", "4e", 0.25, 0.25, 0]], "relaxed_in": "r²SCAN+rVV10", "starting_structure": "a calculated one from the Alexandria database"}, "ground_state": {"method": "r²SCAN+rVV10", "program": "our DFT code", "energy_above_hull_meV_per_atom": 8, "magnetic_order": "none"}, "notes_on_the_results": {"notes": ["Part of Y 4d lies far down, among the s bands, which pull its lower mark down to −10.0 eV, and can pull its centre too, which comes out at −3.68 eV, so neither is given as a value.", "Within 1.5 eV of the Fermi level the density of states, per eV and atom and averaged over about 0.1 eV, is highest (0.95) at +1.40 eV. Within 1.5 eV of the Fermi level it is lowest (0.079) at the lower end of that range.", "The remaining notes are on the crystal's structure and ground state.", "An estimate puts this formula's other structure higher. It rests on a stored DFT result in our DFT code's r²SCAN, shifted by a fit to the scale of our DFT code's r²SCAN+rVV10. Only the shift depends on a structure that a learned potential relaxed."]}, "run_times": {"this_property": ["Our DFT code, r²SCAN+rVV10 single point with density of states (8 atoms, 324 k-points, 1,600-point k-mesh for the density of states): 24 s on 16 vCPUs (AMD EPYC)."]}}